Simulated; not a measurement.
{"formula": "Ti5CrSb2", "space_group": "I4/mcm", "property": "magnetic ground state among collinear orders", "method": {"name": "r²SCAN", "program": "dft", "known_error": "On metals of V to Ni other than oxides and halides in our tests, it told rightly whether a magnet has a net moment or is an antiferromagnet in 82 of 96, made strong magnets' net moments 14% too large on average, and gave moments to 13 of 22 that have no magnetic order. Its competing phases and elements may have used any of our builds. Put on one zero, their energies agreed within 0.13 meV per atom in nine of ten, but about one magnetic run in fifty ended in another state."}, "notes": ["The moments are spins alone, and a site's is that within a sphere whose radius is about 0.4 of its atom's shortest bond.", "The values with spin–orbit coupling rest on a further run, with no atom moved and the spins started along c. All the others leave it out.", "r²SCAN puts the magnetic metals Cr, Fe and Co too low in energy beside many of their compounds, so one that has been made can seem unstable, most of all where that element is among its competing phases.", "Plain r²SCAN's moments in the antiferromagnetic metals that we tested were about right where the measured ones are large, but 1 to 2 μB too high where those are about 2 μB or less. Plain r²SCAN also gives moments, small or large, to many metals that have no magnetic order."], "caution": "Some of these results are doubtful; see the notes after them.", "structure": {"cell": {"a": 10.478, "c": 5.167}, "sites": [["Ti", "4b", 0, 0.5, 0.25], ["Ti", "16k", 0.0733, 0.208, 0], ["Cr", "4a", 0, 0, 0.25], ["Sb", "8h", 0.1627, 0.6627, 0]], "relaxed_in": "r²SCAN", "starting_structure": "a calculated one, made by putting other elements into a structure from the Materials Project or the Crystallography Open Database and relaxing it with the learned potential PET-OMat"}, "values": {"magnetic_order": "antiferromagnetic", "kind_of_order_is_decided_in_this_method": true, "net_moment_μB_per_formula_unit": 0.0, "site_moments_μB": {"Cr": [2.09, -2.09]}, "with_spin_orbit": {"sizes_of_spin_moments_μB": {"Cr": 2.07}}, "without_it_on_the_same_k_points": {"sizes_of_spin_moments_μB": {"Cr": 2.08}}, "list_of_orders": [{"order": "parallel spins", "energy_meV_per_magnetic_atom": 0}, {"order": "spins opposed in half of the Cr–Cr pairs at 2.62 Å and half at 7.39 Å (1.6 μB on Cr)", "energy_meV_per_magnetic_atom": 15.4}, {"order": "the ground state's order (spins opposed in all of the Cr–Cr pairs at 2.62 Å and all at 7.39 Å)", "energy_meV_per_magnetic_atom": 17.9}, {"order": "spins opposed in all of the Cr–Cr pairs at 2.62 Å and none at 7.39 Å (1.6 μB on Cr)", "energy_meV_per_magnetic_atom": 18.2}]}, "ground_state": {"method": "r²SCAN", "program": "dft", "energy_above_hull_meV_per_atom": 44}, "notes_on_the_results": {"notes": ["By their coarse meshes of k-points, the list's energies can be several meV off.", "Spins are opposed in all of the Cr–Cr pairs at 2.58 Å. The spins form alternating (101) layers, 2.3 Å apart.", "This is the lowest state found from 15 collinear starts. The list's distances and energies, per Cr, are from rougher runs with fewer k-points, on the structure relaxed from parallel spins. With the two compared states relaxed and with the full k-points, this state lies 22 meV per Cr below parallel spins. The list leaves out further states, from +20 up.", "This order ends lower than in the list, after a relaxation that strains the crystal by up to 1.5% and shifts atoms by up to 0.06 Å."]}}